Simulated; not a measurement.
{"pair": "Co–Pb", "atomic_numbers": [27, 82], "series": ["Short-range repulsion between Co and another atom", "Short-range repulsion between Pb and another atom"], "about": "The energy of two neutral atoms as they're pushed together, over that of the separate atoms in the same method. It sets how an ion scatters and slows in plasma etching, sputtering and implantation. Each value is that of the lowest electronic state found with the nuclei at rest. A real collision can be too fast to stay in that state, and can eject electrons, and in a solid the neighbours change the last few eV.", "method": "All-electron calculations in PySCF, spin-unrestricted, with scalar relativity (spin-free X2C), Gaussian nuclei, density fitting and no spin–orbit coupling. The basis is Dyall's uncontracted all-electron triple-zeta one, to which we added even-tempered diffuse functions, and d and f functions in its gaps. It has no counterpoise correction. Of the functionals, r²SCAN is the main one, and only ωB97M-V has a term for dispersion.", "search": "At each distance r²SCAN searched the spins and the numbers of filled σ, π, δ and φ orbitals, in the like double-zeta basis, with real orbitals and the symmetry C2v. It moved one electron at a time, tried the neighbouring distances' configurations and orbitals, and tried opposite spins on the two atoms. The other methods ranked up to twelve of its configurations within 2 eV of its lowest, in that basis. Its own lowest few and each of theirs were then run in the triple-zeta basis, where each method gives its lowest. They all start from r²SCAN's orbitals, so they can miss a state that it puts higher or lacks, as where Hartree–Fock would part the two spins further, or slide into another of the same symmetry. No solution's stability was tested, so one may be a saddle point, and too high. For each free atom, up to eight within 2 eV were run in every method. A d-block atom was also run from every high-spin filling of its s and d orbitals, and of their hybrids. Under about 100 eV, Hartree–Fock then made a like search of its own for the pair, and gives the lower of its two results. MP2 and CCSD(T) weren't run on that search's states.", "correlated_methods": "CCSD(T) is unrestricted MP2 in the triple-zeta basis, plus the difference between CCSD(T) and MP2 in the double-zeta one, without its highest empty orbitals. For the pair it's the lowest over the configurations that are lowest in r²SCAN, ωB97M-V or MP2. A run with an amplitude over 0.6 has broken down, and isn't counted, for the pair or for an atom. CCSD(T) also needs the same Hartree–Fock determinant in both bases. So under 100 eV it isn't given where a jump in the difference between their MP2 correlation energies suggests otherwise, as at about 0.2% of points. MP2 and CCSD(T) correlate the outer 23 of the 109 electrons, and are given only at distances where a gap still lies between those and the rest. In MP2 tests of four heavy pairs that freeze shallow shells, that raised the repulsion by up to 4% at 20 to 110 eV, and by up to 16% at a few eV.", "formulas": "ZBL, Kr–C and Molière aren't calculations of this pair. They're the general screened Coulomb formulas that simulators of sputtering and implantation use, with the last two on Firsov's screening length, as in SDTrimSP's manual (Mutzke et al., report IPP 2019-02).", "numerical_checks": "A sample of 89 pairs was searched again, about twice as widely. Atoms with open d shells are the hardest to search, and there is one such atom in 39 of those pairs, and two in 14. Of the sample's 1845 distances, the second search was over 0.05 eV lower at 5 (at worst by 0.08 eV, for Mg–La at 2.2 Å, or 4% of its energy of 2.11 eV), and the first at 4 (at worst by 0.12 eV, for Br–Zr at 2 Å, or 7.1% of its energy of -1.67 eV). At 24 test geometries of 12 pairs, a much finer grid, exact integrals on the same density, and dropping fewer nearly dependent functions each moved r²SCAN's repulsion by at most 0.004 eV, and at most 0.7%.", "lab_check": "This sort of pair hasn't been checked against measurements, which we have only for pairs of noble gases. Pairs of noble gases missed our check against 26 curves of 14 pairs, which were fitted to the scattering of fast beams between 1954 and 1974, and mostly come from one review (Leonas, Sov. Phys. Usp. 15, 266 (1973)). At the middles of those curves, from 0.4 to 78 eV, r²SCAN's closest approach is off by a mean 5.4% (the mark was 5%, the signed mean is +3.7% and the worst 13%), CCSD(T)'s by 5.4% and the ZBL formula's by 9.7%. In its changes between pairs, of a mean 0.61 Å, r²SCAN is off by 21% (the mark was a third), with the right sign in 219 of the 222 over 0.1 Å.", "doubts": ["CCSD(T) puts the free Co atom's configuration that is lowest in r²SCAN 0.7 eV over another. So the two methods' curves end in unlike atoms, and r²SCAN's last few eV are less sure, as are the formulas' errors against them.", "All the methods lack spin–orbit coupling, which is strong in Pb. In rough tests of six pairs with W, Pt, Pb or Bi (smeared r²SCAN without spin, in the double-zeta basis), it raised the repulsion by 8 to 48% at 2 to 5 eV, and moved it by up to 5% near 35 eV, and by at most 0.6% over 200 eV. So the last few eV are probably too low, and the free atom's spin needn't be the real one's.", "Some of these results are doubtful; see the notes after them."], "free_atoms_in_r²SCAN": {"Co": {"spin": 3, "highest_filled_level_eV": -4.22}, "Pb": {"spin": 2, "highest_filled_level_eV": -4.2}}, "energies_eV": [{"distance_Å": 0.35, "r²SCAN": 7862.7, "LDA": 7843.5, "PBE0": 7857.3, "ωB97M-V": 7862.0, "Hartree–Fock": 7867.5, "ZBL": 8574.0, "Kr–C": 7771.6, "Molière": 8796.4}, {"distance_Å": 0.4, "r²SCAN": 5373.8, "LDA": 5358.1, "PBE0": 5369.9, "ωB97M-V": 5373.7, "Hartree–Fock": 5378.2, "ZBL": 5917.6, "Kr–C": 5318.5, "Molière": 6295.8}, {"distance_Å": 0.45, "r²SCAN": 3801.6, "LDA": 3788.1, "PBE0": 3798.5, "ωB97M-V": 3801.8, "Hartree–Fock": 3806.8, "ZBL": 4199.3, "Kr–C": 3737.6, "Molière": 4602.5}, {"distance_Å": 0.5, "r²SCAN": 2746.8, "LDA": 2735.0, "PBE0": 2744.5, "ωB97M-V": 2747.4, "Hartree–Fock": 2753.2, "ZBL": 3048.0, "Kr–C": 2684.9, "Molière": 3417.3}, {"distance_Å": 0.6, "r²SCAN": 1463.8, "LDA": 1455.1, "PBE0": 1462.3, "ωB97M-V": 1464.7, "Hartree–Fock": 1469.3, "ZBL": 1692.2, "Kr–C": 1460.0, "Molière": 1947.2}, {"distance_Å": 0.7, "r²SCAN": 815.3, "LDA": 808.7, "PBE0": 814.5, "ωB97M-V": 816.3, "Hartree–Fock": 820.8, "ZBL": 990.3, "Kr–C": 837.3, "Molière": 1144.1}, {"distance_Å": 0.8, "r²SCAN": 481.3, "LDA": 476.2, "PBE0": 481.1, "ωB97M-V": 482.7, "Hartree–Fock": 487.5, "MP2": 481.6, "CCSD(T)": 482.9, "ZBL": 602.7, "Kr–C": 498.9, "Molière": 686.8}, {"distance_Å": 0.9, "r²SCAN": 297.5, "LDA": 292.9, "PBE0": 297.6, "ωB97M-V": 298.9, "Hartree–Fock": 304.7, "MP2": 297.5, "CCSD(T)": 299.3, "ZBL": 378.3, "Kr–C": 305.7, "Molière": 419.0}, {"distance_Å": 1.0, "r²SCAN": 189.3, "LDA": 185.2, "PBE0": 189.6, "ωB97M-V": 190.6, "Hartree–Fock": 196.7, "MP2": 189.3, "CCSD(T)": 191.1, "ZBL": 243.7, "Kr–C": 191.2, "Molière": 258.8}, {"distance_Å": 1.1, "r²SCAN": 121.5, "LDA": 118.0, "PBE0": 122.1, "ωB97M-V": 122.9, "Hartree–Fock": 129.0, "MP2": 121.4, "CCSD(T)": 123.3, "ZBL": 160.6, "Kr–C": 121.5, "Molière": 161.5}, {"distance_Å": 1.2, "r²SCAN": 78.14, "LDA": 74.79, "PBE0": 78.79, "ωB97M-V": 79.5, "Hartree–Fock": 85.43, "MP2": 78.17, "CCSD(T)": 79.67, "ZBL": 107.9, "Kr–C": 78.06, "Molière": 101.6}, {"distance_Å": 1.3, "r²SCAN": 50.04, "LDA": 46.69, "PBE0": 50.94, "ωB97M-V": 51.51, "Hartree–Fock": 56.93, "MP2": 50.11, "CCSD(T)": 51.58, "ZBL": 73.9, "Kr–C": 50.63, "Molière": 64.35}, {"distance_Å": 1.4, "r²SCAN": 31.99, "LDA": 28.76, "PBE0": 32.94, "ωB97M-V": 33.42, "Hartree–Fock": 37.63, "MP2": 27.65, "CCSD(T)": 32.7, "ZBL": 51.44, "Kr–C": 33.09, "Molière": 41.01}, {"distance_Å": 1.5, "r²SCAN": 20.06, "LDA": 17.03, "PBE0": 21.06, "ωB97M-V": 21.57, "Hartree–Fock": 25.16, "MP2": 15.38, "CCSD(T)": 20.66, "ZBL": 36.36, "Kr–C": 21.75, "Molière": 26.27}, {"distance_Å": 1.6, "r²SCAN": 12.42, "LDA": 9.546, "PBE0": 13.24, "ωB97M-V": 13.69, "Hartree–Fock": 17.03, "MP2": 8.72, "CCSD(T)": 13.08, "ZBL": 26.05, "Kr–C": 14.37, "Molière": 16.9}, {"distance_Å": 1.8, "r²SCAN": 3.347, "LDA": 1.278, "PBE0": 4.12, "ωB97M-V": 4.539, "Hartree–Fock": 7.781, "MP2": 0.528, "CCSD(T)": 4.278, "ZBL": 13.86, "Kr–C": 6.353, "Molière": 7.078}, {"distance_Å": 2.0, "r²SCAN": -0.427, "LDA": -2.208, "PBE0": 0.305, "ωB97M-V": 0.729, "Hartree–Fock": 3.185, "MP2": 0.637, "CCSD(T)": 0.463, "ZBL": 7.673, "Kr–C": 2.845, "Molière": 3.0}, {"distance_Å": 2.2, "r²SCAN": -1.857, "LDA": -3.367, "PBE0": -1.187, "ωB97M-V": -0.734, "Hartree–Fock": 1.04, "MP2": -0.917, "CCSD(T)": -0.963, "ZBL": 4.375, "Kr–C": 1.287, "Molière": 1.285}], "closest_approach": {"about": "The turning point of a head-on collision with that energy in the centre-of-mass frame, by interpolating each method's energies.", "values": [{"energy_eV": 1, "distance_Å": {"r²SCAN": 1.901, "LDA": 1.811, "PBE0": 1.947, "ωB97M-V": 1.978, "MP2": 1.748, "CCSD(T)": 1.957, "ZBL": 2.763, "Kr–C": 2.264, "Molière": 2.26}, "formulas'_errors_in_%_of_r²SCAN's_distance": {"ZBL": 45.3, "Kr–C": 19.1, "Molière": 18.9}, "of_the_methods_but_Hartree–Fock": {"spread_in_%_of_r²SCAN's_distance": 12.1, "against_ZBL": "all stop the atoms closer together"}}, {"energy_eV": 3, "distance_Å": {"r²SCAN": 1.813, "LDA": 1.741, "PBE0": 1.843, "ωB97M-V": 1.861, "Hartree–Fock": 2.012, "MP2": 1.687, "CCSD(T)": 1.849, "ZBL": 2.339, "Kr–C": 1.987, "Molière": 2.0}, "formulas'_errors_in_%_of_r²SCAN's_distance": {"ZBL": 29.1, "Kr–C": 9.6, "Molière": 10.3}, "of_the_methods_but_Hartree–Fock": {"spread_in_%_of_r²SCAN's_distance": 9.6, "against_ZBL": "all stop the atoms closer together"}}, {"energy_eV": 10, "distance_Å": {"r²SCAN": 1.64, "LDA": 1.593, "PBE0": 1.654, "ωB97M-V": 1.662, "Hartree–Fock": 1.738, "MP2": 1.579, "CCSD(T)": 1.653, "ZBL": 1.909, "Kr–C": 1.688, "Molière": 1.72}, "formulas'_errors_in_%_of_r²SCAN's_distance": {"ZBL": 16.4, "Kr–C": 3.0, "Molière": 4.9}, "of_the_methods_but_Hartree–Fock": {"spread_in_%_of_r²SCAN's_distance": 5.1, "against_ZBL": "all stop the atoms closer together"}}, {"energy_eV": 30, "distance_Å": {"r²SCAN": 1.414, "LDA": 1.392, "PBE0": 1.421, "ωB97M-V": 1.425, "Hartree–Fock": 1.456, "MP2": 1.386, "CCSD(T)": 1.419, "ZBL": 1.557, "Kr–C": 1.423, "Molière": 1.47}, "formulas'_errors_in_%_of_r²SCAN's_distance": {"ZBL": 10.1, "Kr–C": 0.6, "Molière": 4.0}, "of_the_methods_but_Hartree–Fock": {"spread_in_%_of_r²SCAN's_distance": 2.7, "against_ZBL": "all stop the atoms closer together"}}, {"energy_eV": 100, "distance_Å": {"r²SCAN": 1.144, "LDA": 1.137, "PBE0": 1.145, "ωB97M-V": 1.147, "Hartree–Fock": 1.162, "MP2": 1.144, "CCSD(T)": 1.148, "ZBL": 1.22, "Kr–C": 1.144, "Molière": 1.203}, "formulas'_errors_in_%_of_r²SCAN's_distance": {"ZBL": 6.6, "Kr–C": 0.0, "Molière": 5.2}, "of_the_methods_but_Hartree–Fock": {"spread_in_%_of_r²SCAN's_distance": 1.0, "against_ZBL": "all stop the atoms closer together"}}, {"energy_eV": 300, "distance_Å": {"r²SCAN": 0.898, "LDA": 0.895, "PBE0": 0.898, "ωB97M-V": 0.899, "Hartree–Fock": 0.903, "MP2": 0.898, "CCSD(T)": 0.9, "ZBL": 0.952, "Kr–C": 0.904, "Molière": 0.969}, "formulas'_errors_in_%_of_r²SCAN's_distance": {"ZBL": 6.0, "Kr–C": 0.6, "Molière": 7.9}, "of_the_methods_but_Hartree–Fock": {"spread_in_%_of_r²SCAN's_distance": 0.5, "against_ZBL": "all stop the atoms closer together"}}, {"energy_eV": 1000, "distance_Å": {"r²SCAN": 0.664, "LDA": 0.663, "PBE0": 0.664, "ωB97M-V": 0.664, "Hartree–Fock": 0.665, "ZBL": 0.698, "Kr–C": 0.667, "Molière": 0.726}, "formulas'_errors_in_%_of_r²SCAN's_distance": {"ZBL": 5.1, "Kr–C": 0.5, "Molière": 9.3}, "of_the_methods_but_Hartree–Fock": {"spread_in_%_of_r²SCAN's_distance": 0.2, "against_ZBL": "all stop the atoms closer together"}}, {"energy_eV": 3000, "distance_Å": {"r²SCAN": 0.4863, "LDA": 0.4857, "PBE0": 0.4862, "ωB97M-V": 0.4864, "Hartree–Fock": 0.4867, "ZBL": 0.503, "Kr–C": 0.4829, "Molière": 0.523}, "formulas'_errors_in_%_of_r²SCAN's_distance": {"ZBL": 3.3, "Kr–C": -0.7, "Molière": 7.4}, "of_the_methods_but_Hartree–Fock": {"spread_in_%_of_r²SCAN's_distance": 0.1, "against_ZBL": "all stop the atoms closer together"}}]}, "momentum_transfer_cross_section": {"about": "The classical scattering integral of 1 − cos θ over the impact area, at that energy in the centre-of-mass frame, by our own quadrature. A calculated curve counts only where it's positive, so the pair's attraction is left out. The nuclear stopping is the energy that the moving atom loses to one at rest, integrated over the impact area, and so is that area times half its loss in a head-on collision. It's for the elements' mean masses, and leaves out electronic stopping.", "values": [{"energy_eV": 100, "area_Å²": {"r²SCAN": 4.73, "LDA": 4.66, "PBE0": 4.75, "ωB97M-V": 4.76, "MP2": 4.74, "CCSD(T)": 4.76, "ZBL": 5.4, "Kr–C": 4.69, "Molière": 5.13}, "formulas'_errors_in_%_of_r²SCAN's_area": {"ZBL": 14.1, "Kr–C": -0.9, "Molière": 8.3}, "nuclear_stopping": {"Co on Pb": {"energy_in_the_laboratory_eV": 128, "eV_Å²": {"r²SCAN": 210.0, "ZBL": 239.0}}, "Pb on Co": {"energy_in_the_laboratory_eV": 452, "eV_Å²": {"r²SCAN": 737.0, "ZBL": 841.0}}}}, {"energy_eV": 300, "area_Å²": {"r²SCAN": 3.01, "LDA": 2.99, "PBE0": 3.01, "ωB97M-V": 3.02, "MP2": 3.03, "CCSD(T)": 3.03, "ZBL": 3.36, "Kr–C": 3.01, "Molière": 3.41}, "formulas'_errors_in_%_of_r²SCAN's_area": {"ZBL": 11.5, "Kr–C": 0.0, "Molière": 13.3}, "nuclear_stopping": {"Co on Pb": {"energy_in_the_laboratory_eV": 385, "eV_Å²": {"r²SCAN": 401.0, "ZBL": 446.0}}, "Pb on Co": {"energy_in_the_laboratory_eV": 1355, "eV_Å²": {"r²SCAN": 1410.0, "ZBL": 1570.0}}}}, {"energy_eV": 1000, "area_Å²": {"r²SCAN": 1.68, "LDA": 1.67, "PBE0": 1.68, "ωB97M-V": 1.68, "ZBL": 1.87, "Kr–C": 1.7, "Molière": 2.0}, "formulas'_errors_in_%_of_r²SCAN's_area": {"ZBL": 11.3, "Kr–C": 1.4, "Molière": 19.2}, "nuclear_stopping": {"Co on Pb": {"energy_in_the_laboratory_eV": 1284, "eV_Å²": {"r²SCAN": 743.0, "ZBL": 827.0}}, "Pb on Co": {"energy_in_the_laboratory_eV": 4516, "eV_Å²": {"r²SCAN": 2610.0, "ZBL": 2910.0}}}}, {"energy_eV": 3000, "area_Å²": {"r²SCAN": 0.931, "LDA": 0.929, "PBE0": 0.93, "ωB97M-V": 0.931, "ZBL": 1.01, "Kr–C": 0.926, "Molière": 1.1}, "formulas'_errors_in_%_of_r²SCAN's_area": {"ZBL": 8.1, "Kr–C": -0.5, "Molière": 17.9}, "nuclear_stopping": {"Co on Pb": {"energy_in_the_laboratory_eV": 3853, "eV_Å²": {"r²SCAN": 1240.0, "ZBL": 1340.0}}, "Pb on Co": {"energy_in_the_laboratory_eV": 13548, "eV_Å²": {"r²SCAN": 4350.0, "ZBL": 4700.0}}}}]}, "electronic_states": {"about": "In r²SCAN. The screening is the energy as a share of the bare nuclei's repulsion. The spin is the excess of electrons with one spin over those with the other, or 2S. Where S² is well over S(S + 1), the determinant mixes several spin states, and its spin needn't be the true ground state's. Other methods' spins are given where their lowest configuration's differs. A dipole is positive if the second atom's end is. The next configuration's energy is over the lowest's, and is given only where one that was run lies within 1 eV. It has to differ in its numbers of σ, π, δ or φ electrons, or of doubly filled orbitals.", "values": [{"distance_Å": 0.35, "screening": 0.0863, "electrons": "39 σ, 46 π, 20 δ, 4 φ", "spin": 3, "S²": 3.76, "highest_filled_level_eV": -3.68, "dipole_D": -2.62, "starts_tried": 15}, {"distance_Å": 0.4, "screening": 0.0674, "electrons": "39 σ, 46 π, 20 δ, 4 φ", "spin": 3, "S²": 3.76, "highest_filled_level_eV": -3.47, "dipole_D": -2.83, "spin_in_other_methods": {"LDA": 1, "ωB97M-V": 1}, "next_configuration_eV": 0.37, "starts_tried": 18}, {"distance_Å": 0.45, "screening": 0.0537, "electrons": "40 σ, 45 π, 20 δ, 4 φ", "spin": 1, "S²": 0.76, "highest_filled_level_eV": -3.6, "dipole_D": -0.41, "next_configuration_eV": 0.72, "starts_tried": 12}, {"distance_Å": 0.5, "screening": 0.0431, "electrons": "40 σ, 45 π, 20 δ, 4 φ", "spin": 1, "S²": 0.76, "highest_filled_level_eV": -3.41, "dipole_D": -0.31, "starts_tried": 9}, {"distance_Å": 0.6, "screening": 0.0275, "electrons": "40 σ, 45 π, 20 δ, 4 φ", "spin": 1, "S²": 0.76, "highest_filled_level_eV": -3.82, "dipole_D": 0.71, "starts_tried": 9}, {"distance_Å": 0.7, "screening": 0.0179, "electrons": "40 σ, 45 π, 20 δ, 4 φ", "spin": 1, "S²": 0.76, "highest_filled_level_eV": -4.79, "dipole_D": 1.75, "next_configuration_eV": 0.6, "starts_tried": 9}, {"distance_Å": 0.8, "screening": 0.0121, "electrons": "39 σ, 46 π, 20 δ, 4 φ", "spin": 3, "S²": 3.76, "highest_filled_level_eV": -5.2, "dipole_D": -0.58, "next_configuration_eV": 0.87, "starts_tried": 11}, {"distance_Å": 0.9, "screening": 0.0084, "electrons": "39 σ, 46 π, 20 δ, 4 φ", "spin": 3, "S²": 3.76, "highest_filled_level_eV": -5.48, "dipole_D": 0.63, "starts_tried": 14}, {"distance_Å": 1.0, "screening": 0.00594, "electrons": "39 σ, 46 π, 20 δ, 4 φ", "spin": 3, "S²": 3.76, "highest_filled_level_eV": -5.19, "dipole_D": 0.84, "next_configuration_eV": 0.53, "starts_tried": 14}, {"distance_Å": 1.1, "screening": 0.00419, "electrons": "39 σ, 46 π, 20 δ, 4 φ", "spin": 3, "S²": 3.77, "highest_filled_level_eV": -5.55, "dipole_D": -0.15, "starts_tried": 15}, {"distance_Å": 1.2, "screening": 0.00294, "electrons": "39 σ, 46 π, 20 δ, 4 φ", "spin": 3, "S²": 3.77, "highest_filled_level_eV": -5.15, "dipole_D": -0.56, "spin_in_other_methods": {"LDA": 1}, "next_configuration_eV": 0.33, "starts_tried": 40}, {"distance_Å": 1.3, "screening": 0.00204, "electrons": "40 σ, 45 π, 20 δ, 4 φ", "spin": 1, "S²": 0.86, "highest_filled_level_eV": -4.02, "dipole_D": -0.26, "spin_in_other_methods": {"Hartree–Fock": 5, "MP2": 3}, "next_configuration_eV": 0.47, "starts_tried": 32}, {"distance_Å": 1.4, "screening": 0.0014, "electrons": "41 σ, 44 π, 20 δ, 4 φ", "spin": 1, "S²": 0.9, "highest_filled_level_eV": -3.94, "dipole_D": 0.91, "spin_in_other_methods": {"Hartree–Fock": 5}, "next_configuration_eV": 0.04, "starts_tried": 39}, {"distance_Å": 1.5, "screening": 0.000944, "electrons": "41 σ, 44 π, 20 δ, 4 φ", "spin": 1, "S²": 0.82, "highest_filled_level_eV": -4.14, "dipole_D": 0.62, "spin_in_other_methods": {"Hartree–Fock": 5}, "next_configuration_eV": 0.28, "starts_tried": 39}, {"distance_Å": 1.6, "screening": 0.000623, "electrons": "41 σ, 44 π, 20 δ, 4 φ", "spin": 1, "S²": 0.75, "highest_filled_level_eV": -3.74, "dipole_D": 0.13, "spin_in_other_methods": {"PBE0": 3, "ωB97M-V": 3, "Hartree–Fock": 5}, "next_configuration_eV": 0.0, "starts_tried": 41}, {"distance_Å": 1.8, "screening": 0.000189, "electrons": "42 σ, 44 π, 19 δ, 4 φ", "spin": 1, "S²": 1.14, "highest_filled_level_eV": -4.66, "dipole_D": -0.2, "next_configuration_eV": 0.67, "starts_tried": 33}, {"distance_Å": 2.0, "screening": -2.68e-05, "electrons": "42 σ, 44 π, 19 δ, 4 φ", "spin": 1, "S²": 1.43, "highest_filled_level_eV": -4.83, "dipole_D": -0.27, "spin_in_other_methods": {"MP2": 3}, "next_configuration_eV": 0.63, "starts_tried": 31}, {"distance_Å": 2.2, "screening": -0.000128, "electrons": "42 σ, 44 π, 19 δ, 4 φ", "spin": 1, "S²": 1.71, "highest_filled_level_eV": -4.82, "dipole_D": -0.29, "spin_in_other_methods": {"MP2": 3}, "next_configuration_eV": 0.44, "starts_tried": 32}]}, "convergence_with_the_basis": [{"distance_Å": 0.5, "r²SCAN_eV": {"double_zeta": 2796.9, "triple_zeta": 2746.8, "quadruple_zeta": 2742.4}, "triple_over_quadruple_in_%": 0.2}, {"distance_Å": 0.9, "r²SCAN_eV": {"double_zeta": 303.6, "triple_zeta": 297.5, "quadruple_zeta": 296.4}, "triple_over_quadruple_in_%": 0.4}, {"distance_Å": 1.4, "r²SCAN_eV": {"double_zeta": 32.57, "triple_zeta": 31.99, "quadruple_zeta": 31.93}, "triple_over_quadruple_in_%": 0.2}, {"distance_Å": 1.8, "r²SCAN_eV": {"double_zeta": 3.456, "triple_zeta": 3.347, "quadruple_zeta": 3.349}, "triple_over_quadruple_in_%": -0.1}], "against_VASP": {"about": "How close VASP's PAW files can come. These are other runs than those above: r²SCAN without spin and with Fermi smearing of 0.3 eV, for the pair and its atoms, so that both codes treat spin and occupations alike. The values are free energies. VASP had its PBE-made files, a cubic box of 11 Å and the stated cutoff. Its error is against PySCF with all electrons, and includes those of its frozen cores, its overlapping spheres, its cutoff and its box, and that of PySCF's basis. The box's reached 3.5% in tests with Cs, at 3 eV. VASP's error is given as a percentage only where the all-electron repulsion is over 3 eV. A null is a run that didn't converge or finish, as VASP's may not where its spheres overlap far.", "values": [{"distance_Å": 1.0, "all_electrons_eV": 187.8, "VASP_eV": {"Co and Pb at 400 eV": 16.23, "Co_pv and Pb_d at 400 eV": 86.86, "Co_sv_GW and Pb_sv_GW at 900 eV": 219.2}, "error_in_%": {"Co and Pb at 400 eV": -91.4, "Co_pv and Pb_d at 400 eV": -53.7, "Co_sv_GW and Pb_sv_GW at 900 eV": 16.8}}, {"distance_Å": 1.1, "all_electrons_eV": 120.5, "VASP_eV": {"Co and Pb at 400 eV": 6.368, "Co_pv and Pb_d at 400 eV": 52.39, "Co_sv_GW and Pb_sv_GW at 900 eV": 131.8}, "error_in_%": {"Co and Pb at 400 eV": -94.7, "Co_pv and Pb_d at 400 eV": -56.5, "Co_sv_GW and Pb_sv_GW at 900 eV": 9.4}}, {"distance_Å": 1.2, "all_electrons_eV": 76.61, "VASP_eV": {"Co and Pb at 400 eV": 2.174, "Co_pv and Pb_d at 400 eV": 35.3, "Co_sv_GW and Pb_sv_GW at 900 eV": 80.01}, "error_in_%": {"Co and Pb at 400 eV": -97.2, "Co_pv and Pb_d at 400 eV": -53.9, "Co_sv_GW and Pb_sv_GW at 900 eV": 4.4}}, {"distance_Å": 1.3, "all_electrons_eV": 48.21, "VASP_eV": {"Co and Pb at 400 eV": 1.002, "Co_pv and Pb_d at 400 eV": 25.92, "Co_sv_GW and Pb_sv_GW at 900 eV": 49.24}, "error_in_%": {"Co and Pb at 400 eV": -97.9, "Co_pv and Pb_d at 400 eV": -46.2, "Co_sv_GW and Pb_sv_GW at 900 eV": 2.1}}, {"distance_Å": 1.4, "all_electrons_eV": 30.1, "VASP_eV": {"Co and Pb at 400 eV": 1.041, "Co_pv and Pb_d at 400 eV": 19.46, "Co_sv_GW and Pb_sv_GW at 900 eV": 30.42}, "error_in_%": {"Co and Pb at 400 eV": -96.5, "Co_pv and Pb_d at 400 eV": -35.4, "Co_sv_GW and Pb_sv_GW at 900 eV": 1.1}}, {"distance_Å": 1.5, "all_electrons_eV": 18.34, "VASP_eV": {"Co and Pb at 400 eV": 1.18, "Co_pv and Pb_d at 400 eV": 14.03, "Co_sv_GW and Pb_sv_GW at 900 eV": 18.5}, "error_in_%": {"Co and Pb at 400 eV": -93.6, "Co_pv and Pb_d at 400 eV": -23.5, "Co_sv_GW and Pb_sv_GW at 900 eV": 0.9}}, {"distance_Å": 1.6, "all_electrons_eV": 10.56, "VASP_eV": {"Co and Pb at 400 eV": 0.927, "Co_pv and Pb_d at 400 eV": 9.267, "Co_sv_GW and Pb_sv_GW at 900 eV": 10.69}, "error_in_%": {"Co and Pb at 400 eV": -91.2, "Co_pv and Pb_d at 400 eV": -12.3, "Co_sv_GW and Pb_sv_GW at 900 eV": 1.2}}, {"distance_Å": 1.8, "all_electrons_eV": 2.076, "VASP_eV": {"Co and Pb at 400 eV": -0.478, "Co_pv and Pb_d at 400 eV": 2.26, "Co_sv_GW and Pb_sv_GW at 900 eV": 2.148}}, {"distance_Å": 2.0, "all_electrons_eV": -1.409, "VASP_eV": {"Co and Pb at 400 eV": -1.913, "Co_pv and Pb_d at 400 eV": -1.302, "Co_sv_GW and Pb_sv_GW at 900 eV": -1.375}}, {"distance_Å": 2.2, "all_electrons_eV": -2.629, "VASP_eV": {"Co and Pb at 400 eV": -2.717, "Co_pv and Pb_d at 400 eV": -2.584, "Co_sv_GW and Pb_sv_GW at 900 eV": -2.609}}, {"distance_Å": 2.4, "all_electrons_eV": -2.853, "VASP_eV": {"Co and Pb at 400 eV": -2.867, "Co_pv and Pb_d at 400 eV": -2.829, "Co_sv_GW and Pb_sv_GW at 900 eV": -2.84}}]}, "notes_on_the_results": {"doubts": ["At 1.3, 1.8, 2, 2.2 Å a coupled-cluster amplitude is over 0.25, so one determinant describes the pair poorly, and MP2 and CCSD(T) are less sure there.", "At 1.4, 1.5, 1.6, 1.8 Å MP2 is over 1.5 eV and over 10% from CCSD(T), so its second order isn't enough there."]}, "run_times": ["a free atom's levels in PySCF, in r²SCAN and then Hartree–Fock, to choose its frozen core, 2 runs (1 atoms): 7 to 9 s each on 16 vCPUs (AMD EPYC).", "all-electron runs of a free atom in PySCF: a search of its configurations in r²SCAN, and then LDA, PBE0, ωB97M-V, Hartree–Fock, MP2 and CCSD(T), 2 runs (1 atoms): 84 to 96 s each on 16 vCPUs (AMD EPYC, Intel Xeon).", "all-electron runs of the pair at each distance in PySCF: a search of its configurations in r²SCAN, and then LDA, PBE0, ωB97M-V, Hartree–Fock, MP2 and CCSD(T) (2 atoms): 10,075 s on 32 vCPUs (AMD EPYC).", "a search of the pair's configurations, in all-electron Hartree–Fock in PySCF (2 atoms): 5,739 s on 32 vCPUs (AMD EPYC).", "all-electron runs of a free atom in PySCF, from each high-spin filling of its s and d orbitals: r²SCAN, LDA, PBE0, ωB97M-V, Hartree–Fock, MP2 and CCSD(T) (1 atoms): 125 s on 16 vCPUs (AMD EPYC).", "all-electron r²SCAN single points without spin in PySCF, of the pair and its atoms (2 atoms): 475 s on 16 vCPUs (AMD EPYC)."]}